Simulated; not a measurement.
{"formula": "Ni3Pt", "space_group": "Pmmm", "property": "optical response and colour of a metal", "method": {"name": "r²SCAN", "program": "dft", "known_error": "In our tests on 21 metals, its reflectance near 633 nm missed the measured one by 4 percentage points in the median, but by 19 to 28 in copper, TiN and AuAl₂, and in an earlier test by 38 in VN."}, "notes": ["The spectrum is that of independent particles, without local fields or spin–orbit coupling. The free electrons' damping isn't calculated, but taken as 0.1 eV. The transitions between bands are smeared by 0.1 eV, and their lifetimes, which would smooth peaks and dips, are left out.", "A reflectance is a flat surface's at normal incidence, and the colour is that of its mirror reflection in daylight. They and ε are means over polarisations. The film is free-standing and has that mean ε, and the sunlight is AM1.5G. The sphere is far smaller than the wavelength, and a value for a range is a mean over photon energy.", "These are the figures of the magnetic order that is given, and can change much with that order. The plasma energy and colour can be far off if the moments are false.", "The lowest plasmon is taken as the first energy at which ε₁ rises through zero with an ε₂ under 2, or under 5 if that zero is sharp.", "The remaining notes are on the crystal's structure and ground state.", "r²SCAN can give a metal moments that are too large, or that the real one lacks, and can choose the wrong order."], "values": {"unscreened_plasma_energy_of_free_electrons_eV": 6.64, "least_unscreened_plasma_energy_over_polarisations_eV": 6.41, "polarisation_of_plasmon_and_onset": "none, as they are those of the mean ε", "lowest_plasmon_eV": null, "interband_onset_eV": null, "reflectance_percent": {"450 nm": 68, "550 nm": 68, "633 nm": 71, "650 nm": 71}, "permittivity_at_633_nm": {"ε1": -15, "ε2": 23}, "interband_ε2": {"0.5 eV": 65, "0.75 eV": 40, "1 eV": 37, "1.25 eV": 37, "1.5 eV": 33, "2 eV": 22, "3 eV": 11, "5 eV": 4.9}, "plasmonic_quality_−ε1/ε2_at_633_nm": 0.66, "colour_CIELAB": {"L*": 86, "a*": 0, "b*": 0, "C*": 1}, "sunlight_absorbed_by_an_opaque_piece_percent": 27, "daylight_through_a_10_nm_film_percent": 18, "width_of_hyperbolic_range_eV": 0.0, "absorption_of_a_small_sphere_in_water_um2_per_um3": {"400 to 700 nm": 13, "700 to 1350 nm": 3.2}, "mean_interband_ε2_from_800_to_2500_nm": 40}, "structure": {"cell": {"a": 2.622, "b": 3.531, "c": 5.146}, "sites": [["Ni", "1a", 0, 0, 0], ["Ni", "2t", 0.5, 0.5, 0.2346], ["Pt", "1c", 0, 0, 0.5]], "relaxed_in": "r²SCAN", "starting_structure": "a calculated one from the Alexandria database"}, "ground_state": {"method": "r²SCAN", "program": "dft", "energy_above_hull_meV_per_atom": 34, "magnetic_order": "ferromagnetic"}, "notes_on_the_results": {"notes": ["The free electrons' plasma energy is 6.64 eV (6.8 along a, 6.4 along b and 6.7 along c). The mean ε₁ first rises through zero at 9.35 eV, but with an ε₂ of 2.8 that is too damped to count as a plasmon. With such a loss a zero counts only if its width is under a fifth of its energy, and this one's width is more than that energy. The mean ε has no plasmon up to 24 eV.", "The mean ε₂ of the transitions between bands is already over 1 at 0.3 eV, the lowest energy that is looked at, so no onset is given.", "The absorption of a small sphere of it in water has no strong, clear peak between 0.5 and 5 eV, but rises to 103 μm² per μm³ by 5 eV. The sphere's plasmon needs ε₁ near −3.5 and a small ε₂.", "The remaining notes are on the crystal's structure and ground state.", "The crystal lies 34 meV per atom above another structure of this formula, one from the Materials Project in space group Pm-3m."]}, "run_times": {"this_property": ["r²SCAN single point with independent-particle optics (4 atoms, 4,212 k-points, 37 empty bands, spin-polarised): 4.6 min on 16 vCPUs (AMD EPYC)."]}}